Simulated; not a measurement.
{"formula": "HgCdO2", "space_group": "R-3m", "property": "point defect", "of": {"defect": "interstitial O"}, "method": {"name": "HSE06 supercell at one k-point, with the atoms held where r²SCAN left them after a search in PBEsol, and corrected for its size", "program": "VASP 6.6.1, with our DFT code for the band gap and the permittivities, and pydefect 0.10.1 for the correction"}, "notes": ["Charges from +2 to −2 were calculated, in a supercell of 48 atoms whose images lie 9.6 Å apart. There, at one mean-value k-point, away from Γ, VASP relaxed 16 defect structures with PBEsol, and then, with r²SCAN, the best at each charge that the defect held. A relaxation stops, often at its first step in the second functional, once it is predicted to gain under 4 meV more in the first or 8 meV in the second, and that gain is counted. One that runs out of steps may have up to 50 meV left. The size correction (after Kumagai and Oba) uses a static permittivity of 7.4 to 10.5 by axis.", "Each charge's spin was chosen at a k-point that splits degenerate levels, and in PBEsol unless another came close there, so a higher one may be the true one. Only its likeliest places were calculated, so a lower one may have been missed. Only the nearest neighbours are listed, so longer bonds may be left out.", "The remaining notes are on the crystal's structure and ground state.", "The gap of an oxide of Zn, Cd, In or tetravalent Sn in r²SCAN is often half the real one."], "caution": "Some of these results are doubtful; see the notes after them.", "values": {"host_band_gap_eV": 1.92, "stable_charges": [1, 0], "transition_levels": [{"charges": "+1/0", "above_valence_band_eV": 0.21, "below_conduction_band_eV": 1.71}]}, "structure": {"cell": {"a": 3.49, "c": 18.682}, "sites": [["Hg", "3a", 0, 0, 0], ["Cd", "3b", 0, 0, 0.5], ["O", "6c", 0, 0, 0.1057]], "relaxed_in": "r²SCAN", "starting_structure": "a calculated one from the Materials Project"}, "ground_state": {"method": "r²SCAN", "program": "our DFT code", "energy_above_hull_meV_per_atom": 0, "magnetic_order": "none"}, "notes_on_the_results": {"notes": ["VASP then ran HSE06 on four of the defect's structures and on the perfect cell, with the atoms held. Those are the states that were stable in r²SCAN or might become so, and the hybrid hasn't tested any other charge. The valence-band top is the perfect cell's highest level, moved by r²SCAN's step from its k-point to the true top, and the gap of 1.9 eV is HSE06's by our DFT code. These values leave out spin–orbit coupling, which widens the ground state's gap by 0.04 eV.", "As the Fermi level rises through the gap, the defect's charge goes from +1 to 0. (+1/0) lies 0.21 eV above the valence-band top and 1.71 eV below the conduction-band bottom. No negative state was found to be stable in the gap (though the crossing (0/−1) lies only 0.08 eV inside the conduction band).", "Counting from the valence-band top, the study from r²SCAN's energies, in the same gap, has (+1/0) at 0.60 eV; (0/−1) at 1.66 eV; (−1/−2) at 1.89 eV. Not all of that study's levels are settled.", "At a charge of 0, it has 1 O at 1.50 Å, and one O atom has moved 0.8 Å away from it. At a charge of +1, with one unpaired electron and 64% of the atoms' spin on two O, it has 1 O at 1.45 Å, and one O atom has moved 0.8 Å away from it.", "At a charge of +1, HSE06 leaves a force of 2.8 eV/Å, net of any in the perfect cell, on an atom, so that state might gain up to some tenths of an eV by relaxing."], "on_the_method": {"known_error": "This sort of defect wasn't checked systematically, but donors' levels deeper than 0.1 eV were 0.3 eV from measured ones on average, and anion vacancies' 0.5 eV."}}, "run_times": {"this_property": ["Our DFT code, HSE06 single point (4 atoms, 256 k-points): 15 s on 16 vCPUs (AMD EPYC).", "Our DFT code, r²SCAN single point with band energies (4 atoms, 432 k-points, bands at 4 k-points): 5 s on 4 vCPUs (AMD EPYC).", "Our DFT code, r²SCAN DFPT Γ-point phonons, permittivity and Born charges with their ground state (4 atoms, 432 k-points, 1,372-point k-mesh for the density and further k-points of its own for the field's response): 41 s on 16 vCPUs (AMD EPYC).", "pydefect, finite-size charge corrections, 18 runs: 2 s each on 4 vCPUs (AMD EPYC), summing to 36 s.", "Its runs, timed or not, include those on the perfect crystal, and the semilocal search for the defect's structures."]}}